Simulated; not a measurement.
{"formula": "Ce4B4At5", "space_group": "C2/m", "property": "orbital make-up of the electronic states", "method": {"name": "r²SCAN+rVV10, with Löwdin's projections of the states", "program": "our DFT code", "known_error": "In our tests on 61 crystals, our DFT code and VASP agreed within 0.05 eV on a centre and 1 point on a share nine times in ten, but another choice of orbitals often changes a share by 10 to 60% of itself, and typically moves a centre by 0.1 eV, or by 0.3 for an early metal's d and 0.7 for a metal's p."}, "notes": ["Our DFT code projects the states on free atoms' orbitals, made orthogonal by Löwdin's method, and our own script averages over energy, so counts and shares are approximate.", "A shell's centre is the mean energy of the middle 80% of its filled states, over all its element's atoms, and its marks are the means around their 10% and 90% points. Its count includes its share of the bonds, so a formally empty shell has one too.", "Energies are from the valence-band top, and states are counted down to −12 eV, or −17 for Ce 5d, B 2p and At 6p. A shell may have gaps between its marks, so its centre is a mean and needn't be a level. Weight in a distant band can pull a mark far out, and the centre too.", "The shares of the highest filled and the lowest empty state are means over any states that are degenerate with them. Those within 0.3 eV can differ, since a flatter band nearby can outweigh that state.", "The rest of the states lies in shells that aren't named, such as most elements' outer s, or in no orbital, as between the atoms. Most metals' empty p shells aren't projected on, so their neighbours' counts and shares take in part of that weight.", "The d shell of Ce is wide enough to take in part of the neighbours' states, so its weight in the filled states can be too high.", "These states are calculated without spin–orbit coupling, which would split At 6p and Ce 4f.", "The remaining notes are on the crystal's structure and ground state.", "Nearly all the compounds of At from which the hull is built are copies of like elements' compounds, so a missing competing phase is likelier than usual.", "r²SCAN leaves the 4f electron of trivalent Ce at the Fermi level, which can make an insulator a metal. A partly filled 4f shell has several states in r²SCAN, and a calculation can end in one that is up to 0.1 eV per atom above the lowest. Spin–orbit coupling, left out unless a result names it, is strong in At. In our r²SCAN tests it raised four astatides' formation energies by 0.2 eV per At atom, lowered KAtF₄'s by as much, and narrowed the astatides' gaps by up to 0.9 eV.", "Beside the open 4f shell of trivalent Ce, Eu or Yb, the gap in r²SCAN+rVV10 usually opens at the 4f levels, and was 4 to 8 times too narrow in our tests on five oxides.", "r²SCAN+rVV10 can choose the wrong magnetic order, or give one to a crystal that really has none."], "caution": "The crystal's structure or ground state is in some doubt; see the notes after the results.", "structure": {"cell": {"a": 19.459, "b": 4.337, "c": 10.328, "beta": 107.32}, "sites": [["Ce", "4i", 0.133, 0, 0.0655], ["Ce", "4i", 0.4924, 0, 0.7535], ["B", "4g", 0, 0.315, 0], ["B", "4i", 0.0024, 0, 0.0955], ["At", "2c", 0, 0, 0.5], ["At", "4i", 0.3144, 0, 0.6745], ["At", "4i", 0.3278, 0, 0.156]], "relaxed_in": "r²SCAN+rVV10", "starting_structure": "a guess, made by putting other elements into another crystal's structure, with its cell estimated from like compounds, by learned potentials and a fit to DFT's volumes"}, "values": {"filled_shells": {"Ce 5d": {"electrons_per_atom": 2.0, "centre_eV": -3.21, "lower_mark_eV": -8.5, "upper_mark_eV": -0.8}, "Ce 4f": {"electrons_per_atom": 1.2, "centre_eV": -0.58, "lower_mark_eV": -2.2, "upper_mark_eV": -0.3}, "B 2p": {"electrons_per_atom": 2.4, "centre_eV": -3.71, "lower_mark_eV": -8.7, "upper_mark_eV": -1.2}, "At 6p": {"electrons_per_atom": 5.2, "centre_eV": -3.91, "lower_mark_eV": -4.9, "upper_mark_eV": -3.0}}, "shares_within_0.3_eV_of_the_valence_band_top_percent": {"Ce 4f": 71, "Ce 5d": 17, "B 2p": 8, "At 6p": 2, "the rest": 1}, "shares_within_0.3_eV_of_the_conduction_band_bottom_percent": {"Ce 4f": 84, "Ce 5d": 10, "B 2p": 4, "At 6p": 1, "the rest": 1}, "shares_of_the_highest_filled_state_percent": {"Ce 5d": 39, "Ce 4f": 30, "B 2p": 27, "At 6p": 2, "the rest": 2}, "shares_of_the_lowest_empty_state_percent": {"Ce 4f": 51, "Ce 5d": 26, "B 2p": 17, "At 6p": 1, "the rest": 4}}, "ground_state": {"method": "r²SCAN+rVV10", "program": "our DFT code", "energy_above_hull_meV_per_atom": 0, "magnetic_order": "antiferromagnetic", "kind_of_order_is_decided_in_this_method": false}, "notes_on_the_results": {"notes": ["The remaining notes are on the crystal's structure and ground state.", "The magnetic order is undecided, since the states that were compared may fill their orbitals differently.", "A further run with spin–orbit coupling ended with markedly other moments than the ground state's, which may or may not be the coupling's doing."]}, "run_times": {"this_property": ["Our DFT code, r²SCAN+rVV10 single point with density of states, with its SCF unconverged (26 atoms, 48 k-points, 252-point k-mesh for the density of states, spin-polarised): 11 min on 16 vCPUs (Intel Xeon).", "Our DFT code, r²SCAN+rVV10 single point with density of states (26 atoms, 48 k-points, 252-point k-mesh for the density of states, spin-polarised): 26 min on 32 vCPUs (Intel Xeon).", "Together these used 17 vCPU-hours."]}}